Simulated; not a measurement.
{"formula": "Ce2Ni12As7", "space_group": "P-6", "property": "orbital make-up of the electronic states", "method": {"name": "r²SCAN, with Löwdin's projections of the states", "program": "our DFT code", "known_error": "In our tests on 61 crystals, our DFT code and VASP agreed within 0.05 eV on a centre and 1 point on a share nine times in ten, but another choice of orbitals often changes a share by 10 to 60% of itself, and typically moves a centre by 0.1 eV, or by 0.3 for an early metal's d and 0.7 for a metal's p."}, "notes": ["Our DFT code projects the states on free atoms' orbitals, made orthogonal by Löwdin's method, and our own script averages over energy, so counts and shares are approximate.", "A shell's centre is the mean energy of the middle 80% of its filled states, over all its element's atoms, and its marks are the means around their 10% and 90% points. Its count includes its share of the bonds, so a formally empty shell has one too.", "Energies are from the Fermi level, and states are counted down to −12 eV, or −17 for Ce 5d, As 4s and As 4p. A shell may have gaps between its marks, so its centre is a mean and needn't be a level. Weight in a distant band can pull a mark far out, and the centre too.", "Densities of states are of both spins, and are converged to about 5%, except beside narrow peaks and in dips. Those at the Fermi level are averaged over about 0.1 eV, so beside a steep edge they take in its tail.", "The rest of the states lies in shells that aren't named, such as most elements' outer s, or in no orbital, as between the atoms. Most metals' empty p shells aren't projected on, so their neighbours' counts and shares take in part of that weight.", "The d shell of Ce is wide enough to take in part of the neighbours' states, so its weight in the filled states and at the Fermi level can be too high.", "These states are calculated without spin–orbit coupling, which would split Ce 4f.", "The remaining notes are on the crystal's structure and ground state.", "r²SCAN leaves the 4f electron of trivalent Ce at the Fermi level, which can make an insulator a metal. A partly filled 4f shell has several states in r²SCAN, and a calculation can end in one that is up to 0.1 eV per atom above the lowest.", "r²SCAN can give a metal moments that are too large, or that the real one lacks, and can choose the wrong order."], "caution": "The crystal's structure or ground state is in some doubt; see the notes after the results.", "values": {"filled_shells": {"Ce 5d": {"electrons_per_atom": 2.6, "centre_eV": -3.27, "lower_mark_eV": null, "upper_mark_eV": -0.5}, "Ce 4f": {"electrons_per_atom": 1.1, "centre_eV": -0.54, "lower_mark_eV": -2.7, "upper_mark_eV": 0.0}, "Ni 3d": {"electrons_per_atom": 8.9, "centre_eV": -2.05, "lower_mark_eV": -3.9, "upper_mark_eV": -0.8}, "As 4s": {"electrons_per_atom": 1.6, "centre_eV": -12.4, "lower_mark_eV": -13.3, "upper_mark_eV": -8.4}, "As 4p": {"electrons_per_atom": 3.8, "centre_eV": -4.84, "lower_mark_eV": -6.8, "upper_mark_eV": -1.8}}, "states_at_the_fermi_level_per_eV_per_atom": 0.6, "mean_states_per_eV_per_atom_in_ranges_from_the_fermi_level": {"−1.5 to 0 eV": 1.16, "−0.3 to 0 eV": 1.0, "0 to 0.3 eV": 0.54, "0 to 1.5 eV": 0.99}, "shares_at_the_fermi_level_percent": {"Ni 3d": 50, "Ce 4f": 25, "As 4p": 14, "Ce 5d": 6, "As 4s": 1, "the rest": 4}, "states_at_the_fermi_level_per_eV_per_atom_of_its_element": {"Ce 5d": 0.39, "Ce 4f": 1.6, "Ni 3d": 0.53, "As 4s": 0.02, "As 4p": 0.25}}, "structure": {"cell": {"a": 9.322, "c": 3.88}, "sites": [["Ce", "1a", 0, 0, 0], ["Ce", "1d", "1/3", "2/3", 0.5], ["Ni", "3j", 0.1024, 0.391, 0], ["Ni", "3j", 0.3889, 0.2031, 0], ["Ni", "3k", 0.0412, 0.7577, 0.5], ["Ni", "3k", 0.558, 0.128, 0.5], ["As", "1e", "2/3", "1/3", 0], ["As", "3j", 0.0672, 0.6244, 0], ["As", "3k", 0.2673, 0.0347, 0.5]], "relaxed_in": "r²SCAN", "starting_structure": "a calculated one from the Materials Project"}, "ground_state": {"method": "r²SCAN", "program": "our DFT code", "energy_above_hull_meV_per_atom": 10, "magnetic_order": "ferromagnetic", "kind_of_order_is_decided_in_this_method": false}, "notes_on_the_results": {"notes": ["Part of Ce 5d lies far down, among the s bands, which pull its lower mark down to −9.7 eV, so that isn't given as a value.", "Within 1.5 eV of the Fermi level the density of states, per eV and atom and averaged over about 0.1 eV, is highest (2.53) at the lower end of that range. Within 1.5 eV of the Fermi level it is lowest (0.51) at +0.10 eV.", "The remaining notes are on the crystal's structure and ground state.", "The magnetic order is undecided, since an order that lay near or below parallel spins in rougher runs has no final run on this structure.", "Relaxing the crystal in its magnetic order failed or led to another order, so its structure is not its own minimum.", "The magnetic order is in doubt, since the runs that ranked the orders may have filled the orbitals differently.", "A distortion to a lower symmetry shifts atoms by up to 0.02 Å, which is averaged out in the structure that is given."]}, "run_times": {"this_property": ["Our DFT code, r²SCAN single point with density of states, with its SCF unconverged (42 atoms, 108 k-points, 476-point k-mesh for the density of states, spin-polarised): 52 min on 16 vCPUs (AMD EPYC).", "Our DFT code, r²SCAN single point with density of states, with its SCF unconverged (42 atoms, 336 k-points, 476-point k-mesh for the density of states, spin-polarised): 2.3 h on 32 vCPUs (Intel Xeon).", "Our DFT code, r²SCAN single point with density of states, 2 runs (42 atoms, 476-point k-mesh for the density of states, spin-polarised): 2.2 h (108 k-points) and 4.4 h (336 k-points) on 32 vCPUs (Intel Xeon).", "Our DFT code, r²SCAN single point with density of states, out of memory (42 atoms, 336 k-points, 476-point k-mesh for the density of states, spin-polarised): 6 s on 32 vCPUs (Intel Xeon).", "Together these used 298 vCPU-hours."]}}